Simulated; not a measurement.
{"fragment": "CHCHCHC", "formula": "C4H3", "face": "NiAl(110)", "about": "Part of a network of reactions for the thermal atomic layer deposition of NiAl on itself. The slab was cut from the crystal at rev-vdW-DF2's lattice (a = 2.881 Å), and is 6.2 Å thick, with its lowest 50% of atoms held and Al and Ni outermost. In rev-vdW-DF2 it had the lowest surface energy of 8 endings of 5 low-index faces that aren't polar, each in its smallest cell, at chemical potentials midway between those of the film's equilibria with its two neighbouring solids. In rev-vdW-DF2's tests of this slab with Cl, CO and an adatom, a finer k-mesh than the energies' moved an energy of adsorption by up to 0.02 eV (1.2%), a wider cell (where the site was the same) by 0.01 eV (1.1%), and more held layers by 0.04 eV (2.9%), where the percentages are of those energies' mean size.", "method": "Plane-wave PAW DFT. rev-vdW-DF2 made the structures and vibrations, from starts that learned potentials proposed, and r²SCAN+rVV10, optB88-vdW and RPBE are single points on those structures. optB88-vdW is close kin to rev-vdW-DF2, so their agreement shows little, and RPBE has no dispersion, so it binds large fragments too weakly. A star marks what is adsorbed. Each fragment is alone in its cell on a clean face, where a film that grows is crowded and rough. Energies are electronic, with no zero-point energy unless they say so. The slab is Al32Ni32, with its lowest 32 atoms held, in a cell of 0.94 nm² by 22.5 Å, with a dipole correction. Its k-mesh is 2×2 shifted for structures and 3×3 for energies, which are extrapolated from a Gaussian smearing of 0.2 eV. Each energy had a search for lower electronic states. rev-vdW-DF2's also tested for a magnet, and the other methods have spin only where it found one. Free molecules and solids were relaxed in rev-vdW-DF2 too, in cells and meshes of their own, and each method has one cutoff for them and the slab. Atoms count as bonded within 1.22 times the sum of their covalent radii plus 0.1 Å, and hollows of different stacking aren't told apart. Wavenumbers are with the slab held still, so by the reduced mass the stretch of a bond to one of its atoms is too low, by up to about half where that atom is much the lighter.", "search": "The learned potential PET-MAD relaxed 112 starts, which were made by docking it at random sites. It then tried 64 changes to the lowest. Another learned potential relaxed 144 more starts. DFT relaxed 3 of the proposed structures.", "known_errors": ["Against 9 binding energies of H, O and small molecules on Ru, Rh and Ir, derived from measurements, the mean absolute error was 0.33 eV (29% of the mean size) in rev-vdW-DF2, 0.49 (43%) in r²SCAN+rVV10, 0.33 (29%) in optB88-vdW and 0.29 (25%) in RPBE. In rev-vdW-DF2, all of them were too strong. RPBE's error is mostly that of NH₃ and two alkanes, which it binds too weakly or not at all. In rev-vdW-DF2, 7 differences between them of over 0.2 eV (0.61 on average) were 25% off, and 100% had the right sign. So rev-vdW-DF2 missed our pass mark (0.2 eV and 25%, with differences under 50% off and 85% right in sign). Trends between faces are barely tested. No measured case had a halogen, a precursor or a large ligand, or was on Mo or a compound.", "A random 75 early fragments were searched again, about three times as hard and from another seed. In rev-vdW-DF2 that found a state over 0.1 eV lower (3% of a mean formation energy) in 6 of them, by at most 0.8 eV. The larger ones among them had had about 50 to 65 starts on PET-MAD, where later ones have 112."], "first_starts_that_became_something_else_on_PET-MAD": {"CHCHCCH*": 4, "cyclo[CCHCHCH]*": 3}, "formation_energy_eV": {"reaction": "4 CH4(g) → CHCHCHC* + 6.5 H2(g)", "rev-vdW-DF2": 5.3, "r²SCAN+rVV10": 5.76, "optB88-vdW": 5.29, "RPBE": 6.59, "range": "1.30 eV, 23% of their mean size (0.47 eV without RPBE)", "signs": "agree"}, "in_rev-vdW-DF2": {"bonded": "C to 2 Al and 2 Ni; C to 1 Al; C to 1 Al and 1 Ni", "bonds_to_the_slab_Å": {"C1–Ni(s)": [1.95, 2.0], "C1–Al(s)": [2.11, 2.15], "C2–Al(s)": [2.49], "C6–Ni(s)": [1.99], "C6–Al(s)": [2.12]}, "own_bonds_Å": {"C1–C2": 1.44, "C2–H3": 1.1, "C2–C4": 1.4, "C4–H5": 1.1, "C4–C6": 1.41, "C6–H7": 1.1}, "bader_charge_e": -1.97, "bader_charges_e": {"C1": -1.22, "C2": -0.14, "H3": 0.04, "C4": -0.02, "H5": 0.04, "C6": -0.68, "H7": 0.02}, "work_function_eV": {"clean": 4.89, "with_it": 4.45}, "d_band_centre_of_the_bonded_atoms_when_clean_eV": -1.53, "largest_move_of_a_slab_atom_Å": 0.41, "wavenumbers_cm-1": "103 172 240 307 350 424 444 545 682 762 785 881 1027 1085 1117 1203 1350 1389 2960 3022 3039", "poses_and_their_eV_above_it_on_the_structures_mesh": [["C to 2 Al and 2 Ni; C to 1 Al; C to 1 Al and 1 Ni", 0.0], ["C to 2 Al and 2 Ni; C to 1 Ni; C to 2 Al and 1 Ni", 0.08], ["C to 1 Al and 2 Ni; C to 1 Al; C to 1 Al and 1 Ni", 0.5]], "structure_Å": "C1 0.00 0.00 0.83; C2 -0.43 0.51 2.10; H3 -1.10 -0.07 2.75; C4 0.13 1.72 2.54; H5 -0.01 2.04 3.58; C6 0.90 2.48 1.64; H7 1.55 3.23 2.11; Al(s) -1.66 1.11 0.02; Al(s) 1.61 -1.14 0.06; Ni(s) 1.13 1.41 -0.03; Ni(s) -0.97 -1.42 -0.09; Al(s) -0.05 3.59 0.09"}, "run_times": ["a search for a fragment's poses with the learned potential PET-MAD (71 atoms): 261 s on 16 vCPUs (AMD EPYC).", "relaxations with a learned potential, and not DFT (71 atoms): 19 s on one shared H100.", "rev-vdW-DF2 relaxation of a slab, 4 runs (64 to 71 atoms): 23 to 64 s each on 16 vCPUs (AMD EPYC).", "rev-vdW-DF2 single point on a slab, with a search for lower electronic states, 4 runs (64 to 71 atoms): 11 to 215 s each on 16 vCPUs (AMD EPYC).", "r²SCAN+rVV10 single point on a slab, with a search for lower electronic states, 2 runs (64 to 71 atoms): 70 to 71 s each on 16 vCPUs (AMD EPYC).", "optB88-vdW single point on a slab, with a search for lower electronic states, 2 runs (64 to 71 atoms): 18 to 25 s each on 16 vCPUs (AMD EPYC).", "RPBE single point on a slab, with a search for lower electronic states, 2 runs (64 to 71 atoms): 17 to 21 s each on 16 vCPUs (AMD EPYC).", "rev-vdW-DF2 force constants of an adsorbate by finite differences in the DFT code, 2 runs (71 atoms): 141 to 191 s each on 16 vCPUs (AMD EPYC)."]}